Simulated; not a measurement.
{"formula": "Sc5Pd4Si6", "space_group": "Immm", "property": "optical response and colour of a metal", "method": {"name": "r²SCAN", "program": "dft", "known_error": "In our tests on 21 metals, its reflectance near 633 nm missed the measured one by 4 percentage points in the median, but by 19 to 28 in copper, TiN and AuAl₂, and in an earlier test by 38 in VN."}, "notes": ["The spectrum is that of independent particles, without local fields or spin–orbit coupling. The free electrons' damping isn't calculated, but taken as 0.1 eV. The transitions between bands are smeared by 0.1 eV, and their lifetimes, which would smooth peaks and dips, are left out.", "A reflectance is a flat surface's at normal incidence, and the colour is that of its mirror reflection in daylight. They and ε are means over polarisations. The film is free-standing and has that mean ε, and the sunlight is AM1.5G. The sphere is far smaller than the wavelength, and a value for a range is a mean over photon energy.", "The lowest plasmon is taken as the first energy at which ε₁ rises through zero with an ε₂ under 2, or under 5 if that zero is sharp. The strongest peak of energy loss can lie far higher. Over 8 eV ε₁ often grazes zero, so the plasmon can be many eV wide, and another zero could have counted. Its energy hasn't been tested against measurement."], "structure": {"cell": {"a": 3.983, "b": 9.466, "c": 13.207}, "sites": [["Sc", "2a", 0, 0, 0], ["Sc", "4h", 0, 0.1714, 0.5], ["Sc", "4i", 0, 0, 0.2724], ["Pd", "8l", 0, 0.2674, 0.1687], ["Si", "4j", 0.5, 0, 0.4114], ["Si", "8l", 0, 0.3761, 0.3532]], "relaxed_in": "r²SCAN", "starting_structure": "a measured one from the Crystallography Open Database"}, "values": {"unscreened_plasma_energy_of_free_electrons_eV": 2.24, "least_unscreened_plasma_energy_over_polarisations_eV": 1.56, "polarisation_of_plasmon_and_onset": "along a", "lowest_plasmon_eV": 17.09, "interband_onset_eV": null, "reflectance_percent": {"450 nm": 49, "550 nm": 50, "633 nm": 49, "650 nm": 49}, "permittivity_at_633_nm": {"ε1": 9.2, "ε2": 20}, "interband_ε2": {"0.5 eV": 33, "0.75 eV": 27, "1 eV": 23, "1.25 eV": 20, "1.5 eV": 20, "2 eV": 21, "3 eV": 15, "5 eV": 8.5}, "colour_CIELAB": {"L*": 76, "a*": -1, "b*": 1, "C*": 1}, "sunlight_absorbed_by_an_opaque_piece_percent": 50, "daylight_through_a_10_nm_film_percent": 22, "width_of_hyperbolic_range_eV": 0.0, "absorption_of_a_small_sphere_in_water_um2_per_um3": {"400 to 700 nm": 13, "700 to 1350 nm": 4.7}, "mean_interband_ε2_from_800_to_2500_nm": 24}, "ground_state": {"method": "r²SCAN", "program": "dft", "energy_above_hull_meV_per_atom": 0, "magnetic_order": "none"}, "notes_on_the_results": {"notes": ["The free electrons' plasma energy is 2.24 eV (2.9 along a, 2.0 along b and 1.6 along c). The plasmon is given for light polarised along a, where the crystal conducts best. That polarisation's ε₁ first rises through zero at 0.90 eV, but with an ε₂ of 20 that is too damped to count as a plasmon. The lowest zero that is sharp, or has little loss, is the plasmon at 17.09 eV.", "For light polarised along a, the ε₂ of the transitions between bands is already over 1 at 0.3 eV, the lowest energy that is looked at, so no onset is given. A clear window, in which it stays under 1 just above the plasmon, is looked for only where the plasmon lies under 5 eV.", "At 633 nm, depending on the polarisation, it reflects 52% along a, 49% along b and 47% along c, a contrast of 5 points.", "The absorption of a small sphere of it in water has no strong, clear peak between 0.5 and 5 eV, but rises to 54 μm² per μm³ by 5 eV. The sphere's plasmon needs ε₁ near −3.5 and a small ε₂.", "From 2.64 eV to 3.66 eV, ε₁ is negative for one polarisation and positive for another, and that is the widest of several such stretches. But to count as hyperbolic it has to be larger in size than ε₂ in both, and no such range is 0.05 eV wide. Within that stretch it comes nearest at 3.38 eV, where ε is 3.0 + 13i along a, −3.0 + 13i along b and −0.43 + 14i along c."]}, "run_times": {"this_property": ["r²SCAN single point with independent-particle optics (15 atoms, 288 k-points, 120 empty bands): 13 min on 16 vCPUs (AMD EPYC)."]}}